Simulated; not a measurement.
{"formula": "C14H15BrO", "space_group": "P2_1", "property": "band gap", "method": {"name": "HSE06, without phonons or spin–orbit coupling, but for the values that name the coupling", "program": "dft", "known_error": "In our tests on crystals of molecules or rare-gas atoms, HSE06's gap was 2 to 4.6 eV narrower than our G₀W₀'s and 3.8 narrower than one measured band gap, though 0.3 above one edge of absorption."}, "values": {"band_gap_eV": 4.25, "gap_type": "direct", "valence_top_at": "Γ", "conduction_bottom_at": "Γ", "least_direct_gap_eV": 4.25, "band_gap_with_spin_orbit_eV": 4.25}, "structure": {"cell": {"a": 6.111, "b": 7.554, "c": 12.719, "beta": 98.12}, "sites": [["C", "2a", 0.0012, 0, 0.3976], ["C", "2a", 0.0534, 0.0098, 0.5076], ["C", "2a", 0.1006, 0.918, 0.2143], ["C", "2a", 0.1404, 0.254, 0.1865], ["C", "2a", 0.1494, 0.423, 0.8255], ["C", "2a", 0.1491, 0.9282, 0.335], ["C", "2a", 0.1862, 0.7434, 0.1796], ["C", "2a", 0.2255, 0.0704, 0.1658], ["C", "2a", 0.2252, 0.0413, 0.0471], ["C", "2a", 0.2556, 0.945, 0.5556], ["C", "2a", 0.2918, 0.7207, 0.0949], ["C", "2a", 0.3193, 0.866, 0.0221], ["C", "2a", 0.3531, 0.8672, 0.3861], ["C", "2a", 0.4074, 0.8736, 0.4958], ["H", "2a", 0.063, 0.5671, 0.4452], ["H", "2a", 0.0297, 0.7727, 0.8512], ["H", "2a", 0.0561, 0.0471, 0.0046], ["H", "2a", 0.1579, 0.5503, 0.6385], ["H", "2a", 0.1462, 0.2801, 0.2713], ["H", "2a", 0.1555, 0.6289, 0.2274], ["H", "2a", 0.1806, 0.4065, 0.9115], ["H", "2a", 0.2225, 0.5487, 0.8066], ["H", "2a", 0.2338, 0.3155, 0.7901], ["H", "2a", 0.2444, 0.3516, 0.1543], ["H", "2a", 0.3188, 0.1456, 0.0143], ["H", "2a", 0.3539, 0.5917, 0.0753], ["H", "2a", 0.3979, 0.062, 0.2039], ["H", "2a", 0.4719, 0.8109, 0.3395], ["H", "2a", 0.4354, 0.3225, 0.4661], ["O", "2a", 0.4073, 0.8431, 0.9419], ["Br", "2a", 0.3245, 0.9482, 0.706]], "relaxed_in": "r²SCAN+rVV10", "starting_structure": "a measured one from the Crystallography Open Database"}, "ground_state": {"method": "r²SCAN+rVV10", "program": "dft", "energy_above_hull_meV_per_atom": 161, "band_gap_eV": 3.18, "magnetic_order": "none"}, "notes_on_the_results": {"notes": ["Spin–orbit coupling doesn't change the gap in r²SCAN on this structure, and so is taken not to change HSE06's.", "The remaining notes are on the crystal's structure and ground state.", "Its volume ends 5% smaller than in the measured structure from which it began. The calculation leaves out thermal and zero-point expansion."]}, "run_times": {"this_property": ["HSE06 single point with band energies (62 atoms, 12 k-points, bands at 6 k-points): 39 s on 16 vCPUs (AMD EPYC).", "r²SCAN single point, 2 runs (62 atoms): 7 s (16 k-points) and 21 s (72 k-points) on 16 vCPUs (AMD EPYC).", "r²SCAN single point with band energies, 2 runs (62 atoms, 16 k-points): 15 s (bands at 10 k-points) and 27 s (bands at 55 k-points) on 16 vCPUs (AMD EPYC).", "r²SCAN+SOC single point with band energies (62 atoms, 16 k-points, with a search for the band edges over many further k-points): 1.7 min on 16 vCPUs (AMD EPYC).", "Together these used 56 vCPU-minutes.", "Of these, the runs added for a study of the band edges with spin–orbit coupling (methods run: r²SCAN, r²SCAN+SOC) used 46 vCPU-minutes.", "A calculation may also rest on runs that weren't added for it."]}}